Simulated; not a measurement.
{"material": "amorphous Ta₀.₇Er₀.₃O₂.₂ on 4H-SiC", "family": "amorphous insulators on GaN and silicon carbide", "design": {"channel": "4H-SiC", "host": "Ta", "guest": "Er", "share": 0.3, "nitrogen": 0}, "what": "one periodic stack of amorphous Ta₀.₇Er₀.₃O₂.₂ and 4H-SiC(0001), with two interfaces", "formula": "Er9Ta21C120H24O78Si120", "method": "Quenched from the melt with the learned potential PET-MAD, and partly relaxed in r²SCAN (our DFT code) with the channel's inner planes held. The barriers use this stack's line-up, HSE06 edges for the channel, and dielectric-dependent PBE0 edges for the vibrating glass. The channel is two mirrored halves, whose backs are capped with hydrogen and face each other across a gap.", "check_against_measurements": {"summary": "Barriers for holes were compared with 18 photoemission values from three groups, mostly of simple oxides on GaN. A change of insulator within one group's values was 0.63 eV off, against 1.03 eV for predicting no change, but among the metal oxides alone it was hardly better than predicting no change. Barriers for electrons failed the same check (1.6 eV off, no better than no change), and oxynitrides, the interface's own dipole and the other properties are unchecked.", "properties": {"barrier for holes": {"bar": "missed, with an error in a change of 0.63 eV, where 0.5 was allowed and predicting no change gives 1.03", "least_change_taken_as_resolved": "0.65 eV"}}, "failed": {"barrier for electrons": "an error in a change of 1.63 eV, against a bar of 0.50 and 1.60 for predicting no change"}}, "known_limit": "Against 12 measured cases on GaN and SiC, ten of this method's conduction edges were within about 0.8 eV, as often high as low. MgO's was about 3 eV too low, and that of an oxide of Al and Ti 1.5 eV too high. So a change in the barrier for electrons between insulators was no better than predicting none. Where our DFT code holds a lanthanide's 4f shell in the core, it uses pslibrary's PAW files with an added f projector. That projector was set by agreement with VASP, so a repeat in VASP isn't wholly independent.", "caveats": ["The learned potential treated Er as Y. DFT has Er with its 4f shell in the core, so the edges leave out any 4f levels.", "By our own rule, a cell is partly crystallised if its cations' strongest Bragg peak is over half a perfect crystal's. Glassy ones have 0.15 to 0.4 of it, and some lie between.", "The hybrid's gaps of these glasses can miss those of real films by about 2 eV either way. Silica's is 9.9 eV against a measured 8.9 (Afanas'ev and Stesmans, 2000), and MgO's barriers on GaN are 2.3 eV for holes and 0.1 for electrons, against a measured 1.2 and 2.8 (Supardan and colleagues, 2019)."], "quench_ps": 13.8, "partly_crystallised": false, "strongest_bragg_peak_of_the_cations": 0.25, "barriers_ev": {"electrons": 0.748, "holes": 1.709}, "r2scan_gap_at_one_k_point_ev": 2.399, "largest_force_left_ev_angstrom": 0.058, "structure_from_learned_potential": {"lattice_angstrom": [[9.228, 5.328, 0.0], [-9.228, 5.328, 0.0], [0.0, 0.0, 46.62]], "sites_fractional": [["Si", 0.9972, 0.5006, 0.5885], ["Si", 0.164, 0.8305, 0.588], ["Si", 0.9987, 0.9966, 0.5875], ["Si", 0.1671, 0.3323, 0.5875], ["Si", 0.33, 0.662, 0.5895], ["Si", 0.3318, 0.1654, 0.5872], ["Si", 0.4989, 0.5019, 0.5876], ["Si", 0.6675, 0.8309, 0.5888], ["Si", 0.4992, 0.0006, 0.5884], ["Si", 0.6657, 0.3304, 0.5876], ["Si", 0.8276, 0.6623, 0.5881], ["Si", 0.8282, 0.1642, 0.5889], ["C", 0.1658, 0.6655, 0.5751], ["C", 0.3312, 0.9978, 0.5745], ["C", 0.1647, 0.1643, 0.5741], ["C", 0.3319, 0.4995, 0.5738], ["C", 0.4986, 0.8313, 0.5762], ["C", 0.4987, 0.3327, 0.575], ["C", 0.6657, 0.666, 0.5738], ["C", 0.8329, 0.9994, 0.5753], ["C", 0.6644, 0.1645, 0.5737], ["C", 0.831, 0.4985, 0.5742], ["C", 0.9967, 0.829, 0.5746], ["C", 0.9977, 0.3322, 0.5758], ["Si", 0.1666, 0.6664, 0.5342], ["Si", 0.3331, 0.9995, 0.5339], ["Si", 0.1663, 0.1663, 0.5337], ["Si", 0.3332, 0.5004, 0.5338], ["Si", 0.4997, 0.8327, 0.5347], ["Si", 0.4998, 0.3333, 0.5341], ["Si", 0.6666, 0.6667, 0.5337], ["Si", 0.8331, 0.9999, 0.5343], ["Si", 0.6663, 0.1663, 0.5338], ["Si", 0.833, 0.4999, 0.5339], ["Si", 0.9992, 0.8322, 0.534], ["Si", 0.9993, 0.3332, 0.5345], ["C", 0.1667, 0.5, 0.5204], ["C", 0.3333, 0.8333, 0.5204], ["C", 0.1667, 1.0, 0.5204], ["C", 0.3333, 0.3333, 0.5204], ["C", 0.5, 0.6667, 0.5204], ["C", 0.5, 0.1667, 0.5204], ["C", 0.6667, 0.5, 0.5204], ["C", 0.8333, 0.8333, 0.5204], ["C", 0.6667, 1.0, 0.5204], ["C", 0.8333, 0.3333, 0.5204], ["C", 0.0, 0.6667, 0.5204], ["C", 0.0, 0.1667, 0.5204], ["Si", 0.1667, 0.5, 0.4798], ["Si", 0.3333, 0.8333, 0.4798], ["Si", 0.1667, 1.0, 0.4798], ["Si", 0.3333, 0.3333, 0.4798], ["Si", 0.5, 0.6667, 0.4798], ["Si", 0.5, 0.1667, 0.4798], ["Si", 0.6667, 0.5, 0.4798], ["Si", 0.8333, 0.8333, 0.4798], ["Si", 0.6667, 1.0, 0.4798], ["Si", 0.8333, 0.3333, 0.4798], ["Si", 0.0, 0.6667, 0.4798], ["Si", 0.0, 0.1667, 0.4798], ["C", 0.1667, 0.6667, 0.4663], ["C", 0.3333, 0.0, 0.4663], ["C", 0.1667, 0.1667, 0.4663], ["C", 0.3333, 0.5, 0.4663], ["C", 0.5, 0.8333, 0.4663], ["C", 0.5, 0.3333, 0.4663], ["C", 0.6667, 0.6667, 0.4663], ["C", 0.8333, 0.0, 0.4663], ["C", 0.6667, 0.1667, 0.4663], ["C", 0.8333, 0.5, 0.4663], ["C", 0.0, 0.8333, 0.4663], ["C", 0.0, 0.3333, 0.4663], ["Si", 0.1667, 0.6667, 0.4258], ["Si", 0.3333, 0.0, 0.4258], ["Si", 0.1667, 0.1667, 0.4258], ["Si", 0.3333, 0.5, 0.4258], ["Si", 0.5, 0.8333, 0.4258], ["Si", 0.5, 0.3333, 0.4258], ["Si", 0.6667, 0.6667, 0.4258], ["Si", 0.8333, 0.0, 0.4258], ["Si", 0.6667, 0.1667, 0.4258], ["Si", 0.8333, 0.5, 0.4258], ["Si", 0.0, 0.8333, 0.4258], ["Si", 0.0, 0.3333, 0.4258], ["C", 1.0, 0.5, 0.4124], ["C", 0.1667, 0.8333, 0.4124], ["C", 0.0, 0.0, 0.4124], ["C", 0.1667, 0.3333, 0.4124], ["C", 0.3333, 0.6667, 0.4124], ["C", 0.3333, 0.1667, 0.4124], ["C", 0.5, 0.5, 0.4124], ["C", 0.6667, 0.8333, 0.4124], ["C", 0.5, 1.0, 0.4124], ["C", 0.6667, 0.3333, 0.4124], ["C", 0.8333, 0.6667, 0.4124], ["C", 0.8333, 0.1667, 0.4124], ["Si", 1.0, 0.5, 0.3718], ["Si", 0.1667, 0.8333, 0.3718], ["Si", 0.0, 0.0, 0.3718], ["Si", 0.1667, 0.3333, 0.3718], ["Si", 0.3333, 0.6667, 0.3718], ["Si", 0.3333, 0.1667, 0.3718], ["Si", 0.5, 0.5, 0.3718], ["Si", 0.6667, 0.8333, 0.3718], ["Si", 0.5, 1.0, 0.3718], ["Si", 0.6667, 0.3333, 0.3718], ["Si", 0.8333, 0.6667, 0.3718], ["Si", 0.8333, 0.1667, 0.3718], ["C", 0.1667, 0.6667, 0.3583], ["C", 0.3333, 0.0, 0.3583], ["C", 0.1667, 0.1667, 0.3583], ["C", 0.3333, 0.5, 0.3583], ["C", 0.5, 0.8333, 0.3583], ["C", 0.5, 0.3333, 0.3583], ["C", 0.6667, 0.6667, 0.3583], ["C", 0.8333, 0.0, 0.3583], ["C", 0.6667, 0.1667, 0.3583], ["C", 0.8333, 0.5, 0.3583], ["C", 0.0, 0.8333, 0.3583], ["C", 0.0, 0.3333, 0.3583], ["H", 0.1667, 0.6667, 0.3353], ["H", 0.3333, 0.0, 0.3353], ["H", 0.1667, 0.1667, 0.3353], ["H", 0.3333, 0.5, 0.3353], ["H", 0.5, 0.8333, 0.3353], ["H", 0.5, 0.3333, 0.3353], ["H", 0.6667, 0.6667, 0.3353], ["H", 0.8333, 0.0, 0.3353], ["H", 0.6667, 0.1667, 0.3353], ["H", 0.8333, 0.5, 0.3353], ["H", 0.0, 0.8333, 0.3353], ["H", 0.0, 0.3333, 0.3353], ["Si", 0.0003, 0.5012, 0.0006], ["Si", 0.1634, 0.8343, 0.9998], ["Si", 0.0004, 0.0073, 0.9975], ["Si", 0.1674, 0.3371, 0.9995], ["Si", 0.3353, 0.6683, 0.0006], ["Si", 0.3319, 0.1684, 0.9998], ["Si", 0.4988, 0.5031, 0.0007], ["Si", 0.6654, 0.8382, 0.9988], ["Si", 0.5004, 0.0035, 0.9998], ["Si", 0.6664, 0.3386, 0.0008], ["Si", 0.8354, 0.671, 0.001], ["Si", 0.83, 0.167, 0.9996], ["C", 0.167, 0.6686, 0.013], ["C", 0.3316, 0.0006, 0.0124], ["C", 0.1671, 0.1696, 0.0131], ["C", 0.3338, 0.5021, 0.014], ["C", 0.5001, 0.8367, 0.0135], ["C", 0.4984, 0.3356, 0.0134], ["C", 0.6671, 0.6706, 0.0127], ["C", 0.832, 0.0019, 0.0128], ["C", 0.666, 0.1708, 0.0132], ["C", 0.8348, 0.5033, 0.0139], ["C", 0.0001, 0.8386, 0.0129], ["C", 0.9977, 0.3338, 0.0129], ["Si", 0.1668, 0.667, 0.054], ["Si", 0.3327, 0.9999, 0.0537], ["Si", 0.1666, 0.167, 0.0536], ["Si", 0.3334, 0.5, 0.0542], ["Si", 0.5004, 0.8341, 0.054], ["Si", 0.4992, 0.3335, 0.0541], ["Si", 0.6668, 0.6679, 0.0538], ["Si", 0.8332, 0.0002, 0.0535], ["Si", 0.6667, 0.1673, 0.0539], ["Si", 0.8338, 0.5004, 0.0543], ["Si", 0.0001, 0.8349, 0.0537], ["Si", 0.9993, 0.333, 0.0538], ["C", 0.1667, 0.5, 0.0674], ["C", 0.3333, 0.8333, 0.0674], ["C", 0.1667, 1.0, 0.0674], ["C", 0.3333, 0.3333, 0.0674], ["C", 0.5, 0.6667, 0.0674], ["C", 0.5, 0.1667, 0.0674], ["C", 0.6667, 0.5, 0.0674], ["C", 0.8333, 0.8333, 0.0674], ["C", 0.6667, 1.0, 0.0674], ["C", 0.8333, 0.3333, 0.0674], ["C", 0.0, 0.6667, 0.0674], ["C", 0.0, 0.1667, 0.0674], ["Si", 0.1667, 0.5, 0.108], ["Si", 0.3333, 0.8333, 0.108], ["Si", 0.1667, 1.0, 0.108], ["Si", 0.3333, 0.3333, 0.108], ["Si", 0.5, 0.6667, 0.108], ["Si", 0.5, 0.1667, 0.108], ["Si", 0.6667, 0.5, 0.108], ["Si", 0.8333, 0.8333, 0.108], ["Si", 0.6667, 1.0, 0.108], ["Si", 0.8333, 0.3333, 0.108], ["Si", 0.0, 0.6667, 0.108], ["Si", 0.0, 0.1667, 0.108], ["C", 0.1667, 0.6667, 0.1215], ["C", 0.3333, 0.0, 0.1215], ["C", 0.1667, 0.1667, 0.1215], ["C", 0.3333, 0.5, 0.1215], ["C", 0.5, 0.8333, 0.1215], ["C", 0.5, 0.3333, 0.1215], ["C", 0.6667, 0.6667, 0.1215], ["C", 0.8333, 0.0, 0.1215], ["C", 0.6667, 0.1667, 0.1215], ["C", 0.8333, 0.5, 0.1215], ["C", 0.0, 0.8333, 0.1215], ["C", 0.0, 0.3333, 0.1215], ["Si", 0.1667, 0.6667, 0.162], ["Si", 0.3333, 0.0, 0.162], ["Si", 0.1667, 0.1667, 0.162], ["Si", 0.3333, 0.5, 0.162], ["Si", 0.5, 0.8333, 0.162], ["Si", 0.5, 0.3333, 0.162], ["Si", 0.6667, 0.6667, 0.162], ["Si", 0.8333, 0.0, 0.162], ["Si", 0.6667, 0.1667, 0.162], ["Si", 0.8333, 0.5, 0.162], ["Si", 0.0, 0.8333, 0.162], ["Si", 0.0, 0.3333, 0.162], ["C", 1.0, 0.5, 0.1754], ["C", 0.1667, 0.8333, 0.1754], ["C", 0.0, 0.0, 0.1754], ["C", 0.1667, 0.3333, 0.1754], ["C", 0.3333, 0.6667, 0.1754], ["C", 0.3333, 0.1667, 0.1754], ["C", 0.5, 0.5, 0.1754], ["C", 0.6667, 0.8333, 0.1754], ["C", 0.5, 1.0, 0.1754], ["C", 0.6667, 0.3333, 0.1754], ["C", 0.8333, 0.6667, 0.1754], ["C", 0.8333, 0.1667, 0.1754], ["Si", 1.0, 0.5, 0.216], ["Si", 0.1667, 0.8333, 0.216], ["Si", 0.0, 0.0, 0.216], ["Si", 0.1667, 0.3333, 0.216], ["Si", 0.3333, 0.6667, 0.216], ["Si", 0.3333, 0.1667, 0.216], ["Si", 0.5, 0.5, 0.216], ["Si", 0.6667, 0.8333, 0.216], ["Si", 0.5, 1.0, 0.216], ["Si", 0.6667, 0.3333, 0.216], ["Si", 0.8333, 0.6667, 0.216], ["Si", 0.8333, 0.1667, 0.216], ["C", 0.1667, 0.6667, 0.2296], ["C", 0.3333, 0.0, 0.2296], ["C", 0.1667, 0.1667, 0.2296], ["C", 0.3333, 0.5, 0.2296], ["C", 0.5, 0.8333, 0.2296], ["C", 0.5, 0.3333, 0.2296], ["C", 0.6667, 0.6667, 0.2296], ["C", 0.8333, 0.0, 0.2296], ["C", 0.6667, 0.1667, 0.2296], ["C", 0.8333, 0.5, 0.2296], ["C", 0.0, 0.8333, 0.2296], ["C", 0.0, 0.3333, 0.2296], ["H", 0.1667, 0.6667, 0.2525], ["H", 0.3333, 0.0, 0.2525], ["H", 0.1667, 0.1667, 0.2525], ["H", 0.3333, 0.5, 0.2525], ["H", 0.5, 0.8333, 0.2525], ["H", 0.5, 0.3333, 0.2525], ["H", 0.6667, 0.6667, 0.2525], ["H", 0.8333, 0.0, 0.2525], ["H", 0.6667, 0.1667, 0.2525], ["H", 0.8333, 0.5, 0.2525], ["H", 0.0, 0.8333, 0.2525], ["H", 0.0, 0.3333, 0.2525], ["O", 0.6481, 0.0179, 0.6787], ["Ta", 0.6643, 0.446, 0.7504], ["Ta", 0.9807, 0.9877, 0.8159], ["O", 0.6664, 0.3637, 0.9659], ["O", 0.8301, 0.5206, 0.7778], ["O", 0.6815, 0.8219, 0.6236], ["O", 0.0585, 0.5166, 0.8247], ["O", 0.9564, 0.3438, 0.9015], ["Ta", 0.7812, 0.2131, 0.8826], ["O", 0.8434, 0.5728, 0.9164], ["O", 0.7787, 0.0432, 0.7405], ["O", 0.7687, 0.5559, 0.8296], ["O", 0.5, 0.5189, 0.6222], ["O", 0.5998, 0.1054, 0.9091], ["Ta", 0.2314, 0.6817, 0.8117], ["Ta", 0.0232, 0.6589, 0.9396], ["O", 0.417, 0.6982, 0.8163], ["Ta", 0.2976, 0.7651, 0.7468], ["O", 0.7572, 0.2336, 0.7829], ["O", 0.1903, 0.4913, 0.673], ["O", 0.805, 0.1545, 0.6236], ["Ta", 0.279, 0.3013, 0.8372], ["O", 0.8751, 0.9029, 0.7801], ["O", 0.3527, 0.9684, 0.7319], ["Ta", 0.8112, 0.6799, 0.7959], ["O", 0.1494, 0.6891, 0.9105], ["O", 0.6512, 0.843, 0.9633], ["O", 0.6166, 0.626, 0.9183], ["O", 0.6372, 0.2907, 0.7259], ["O", 0.0035, 0.5132, 0.9644], ["Er", 0.8232, 0.3814, 0.8206], ["O", 0.5673, 0.9401, 0.8592], ["Ta", 0.6704, 0.689, 0.6531], ["O", 0.1987, 0.6904, 0.7139], ["O", 0.2538, 0.7421, 0.852], ["O", 0.3405, 0.207, 0.7177], ["O", 0.7343, 0.3516, 0.8694], ["Er", 0.6471, 0.5135, 0.8703], ["O", 0.1288, 0.0714, 0.6785], ["O", 0.2212, 0.2269, 0.9129], ["O", 0.8163, 0.1542, 0.964], ["O", 0.8103, 0.0618, 0.9106], ["Ta", 0.658, 0.1428, 0.6506], ["Er", 0.5901, 0.0596, 0.7201], ["O", 0.2379, 0.8175, 0.7854], ["Ta", 0.1722, 0.0075, 0.645], ["O", 0.6634, 0.4984, 0.6673], ["Ta", 0.6563, 0.0097, 0.9377], ["Ta", 0.7995, 0.0872, 0.7806], ["O", 0.649, 0.9452, 0.8004], ["O", 0.1818, 0.3604, 0.8604], ["O", 0.5821, 0.6761, 0.8622], ["O", 0.5208, 0.1806, 0.6751], ["Ta", 0.3177, 0.4772, 0.6499], ["O", 0.3149, 0.6438, 0.6246], ["Ta", 0.3578, 0.1873, 0.9241], ["Er", 0.0245, 0.198, 0.9341], ["O", 0.7349, 0.6621, 0.7542], ["Ta", 0.5011, 0.3349, 0.6924], ["O", 0.1688, 0.0961, 0.8325], ["Er", 0.1858, 0.689, 0.6645], ["Er", 0.8263, 0.8622, 0.7287], ["O", 0.4922, 0.6426, 0.6682], ["Ta", 0.4535, 0.6441, 0.9346], ["O", 0.3133, 0.5487, 0.9089], ["O", 0.2527, 0.5977, 0.7721], ["O", 0.9917, 0.8118, 0.8136], ["O", 0.5058, 0.8291, 0.9186], ["O", 0.8098, 0.6476, 0.6236], ["O", 0.0141, 0.9883, 0.6227], ["O", 0.3401, 0.1672, 0.9644], ["O", 0.5615, 0.4867, 0.7201], ["O", 0.9818, 0.1576, 0.7993], ["O", 0.5433, 0.3528, 0.9145], ["Ta", 0.6085, 0.8193, 0.8371], ["O", 0.1631, 0.8372, 0.6237], ["O", 0.345, 0.6613, 0.9658], ["O", 0.8378, 0.2037, 0.8464], ["O", 0.5239, 0.3929, 0.7762], ["O", 0.1853, 0.3385, 0.6221], ["O", 0.4882, 0.8158, 0.741], ["O", 0.3047, 0.3973, 0.8036], ["O", 0.0024, 0.0237, 0.9633], ["Ta", 0.8343, 0.4938, 0.6506], ["O", 0.7846, 0.8001, 0.6826], ["O", 0.8279, 0.9223, 0.841], ["O", 0.0516, 0.9219, 0.7307], ["O", 0.5097, 0.5154, 0.9647], ["O", 0.3199, 0.1531, 0.6229], ["O", 0.4516, 0.3443, 0.8539], ["O", 0.9675, 0.6351, 0.6736], ["O", 0.3042, 0.0204, 0.9049], ["O", 0.6412, 0.6849, 0.8056], ["O", 0.507, 0.0166, 0.6234], ["Er", 0.1368, 0.5176, 0.8763], ["O", 0.3648, 0.3473, 0.6695], ["O", 0.838, 0.6607, 0.9653], ["Ta", 0.219, 0.0104, 0.7102], ["Ta", 0.6732, 0.5097, 0.9402], ["O", 0.243, 0.9199, 0.6751], ["O", 0.6758, 0.3274, 0.6224], ["O", 0.8052, 0.3254, 0.6688], ["O", 0.1666, 0.3469, 0.9654], ["Er", 0.4511, 0.572, 0.7779], ["Er", 0.3845, 0.8886, 0.8871], ["O", 0.9888, 0.516, 0.6235], ["O", 0.5166, 0.013, 0.965], ["O", 0.1417, 0.8162, 0.9642]]}, "structure_after_r2scan": {"lattice_angstrom": [[9.228, 5.328, 0.0], [-9.228, 5.328, 0.0], [0.0, 0.0, 46.62]], "sites_fractional": [["Si", 0.9984, 0.5013, 0.5882], ["Si", 0.1651, 0.8305, 0.5877], ["Si", 0.0008, 0.9973, 0.5878], ["Si", 0.1681, 0.3329, 0.5873], ["Si", 0.3308, 0.6632, 0.5891], ["Si", 0.3327, 0.1655, 0.5872], ["Si", 0.4994, 0.5025, 0.5875], ["Si", 0.6686, 0.8314, 0.5887], ["Si", 0.501, 0.0013, 0.5883], ["Si", 0.6674, 0.3309, 0.5871], ["Si", 0.8286, 0.6631, 0.5876], ["Si", 0.83, 0.1647, 0.5888], ["C", 0.1666, 0.6659, 0.5748], ["C", 0.3326, 0.9983, 0.5747], ["C", 0.1659, 0.165, 0.5743], ["C", 0.3325, 0.5001, 0.5737], ["C", 0.4998, 0.8319, 0.5762], ["C", 0.4996, 0.3332, 0.5752], ["C", 0.6662, 0.6664, 0.5737], ["C", 0.8345, 0.9998, 0.5755], ["C", 0.6659, 0.1648, 0.5736], ["C", 0.8323, 0.4993, 0.574], ["C", 0.998, 0.8299, 0.5747], ["C", 0.9987, 0.3328, 0.5758], ["Si", 0.1667, 0.6665, 0.5341], ["Si", 0.3333, 0.9996, 0.534], ["Si", 0.1664, 0.1663, 0.5338], ["Si", 0.3333, 0.5004, 0.5338], ["Si", 0.4999, 0.8328, 0.5347], ["Si", 0.4998, 0.3332, 0.5341], ["Si", 0.6666, 0.6667, 0.5337], ["Si", 0.8335, 1.0, 0.5344], ["Si", 0.6666, 0.1662, 0.5337], ["Si", 0.8332, 0.4999, 0.5338], ["Si", 0.9993, 0.8324, 0.534], ["Si", 0.9994, 0.3332, 0.5344], ["C", 0.1667, 0.5, 0.5204], ["C", 0.3333, 0.8333, 0.5204], ["C", 0.1667, 1.0, 0.5204], ["C", 0.3333, 0.3333, 0.5204], ["C", 0.5, 0.6667, 0.5204], ["C", 0.5, 0.1667, 0.5204], ["C", 0.6667, 0.5, 0.5204], ["C", 0.8333, 0.8333, 0.5204], ["C", 0.6667, 1.0, 0.5204], ["C", 0.8333, 0.3333, 0.5204], ["C", 0.0, 0.6667, 0.5204], ["C", 0.0, 0.1667, 0.5204], ["Si", 0.1667, 0.5, 0.4798], ["Si", 0.3333, 0.8333, 0.4798], ["Si", 0.1667, 1.0, 0.4798], ["Si", 0.3333, 0.3333, 0.4798], ["Si", 0.5, 0.6667, 0.4798], ["Si", 0.5, 0.1667, 0.4798], ["Si", 0.6667, 0.5, 0.4798], ["Si", 0.8333, 0.8333, 0.4798], ["Si", 0.6667, 1.0, 0.4798], ["Si", 0.8333, 0.3333, 0.4798], ["Si", 0.0, 0.6667, 0.4798], ["Si", 0.0, 0.1667, 0.4798], ["C", 0.1667, 0.6667, 0.4663], ["C", 0.3333, 0.0, 0.4663], ["C", 0.1667, 0.1667, 0.4663], ["C", 0.3333, 0.5, 0.4663], ["C", 0.5, 0.8333, 0.4663], ["C", 0.5, 0.3333, 0.4663], ["C", 0.6667, 0.6667, 0.4663], ["C", 0.8333, 0.0, 0.4663], ["C", 0.6667, 0.1667, 0.4663], ["C", 0.8333, 0.5, 0.4663], ["C", 0.0, 0.8333, 0.4663], ["C", 0.0, 0.3333, 0.4663], ["Si", 0.1667, 0.6667, 0.4258], ["Si", 0.3333, 0.0, 0.4258], ["Si", 0.1667, 0.1667, 0.4258], ["Si", 0.3333, 0.5, 0.4258], ["Si", 0.5, 0.8333, 0.4258], ["Si", 0.5, 0.3333, 0.4258], ["Si", 0.6667, 0.6667, 0.4258], ["Si", 0.8333, 0.0, 0.4258], ["Si", 0.6667, 0.1667, 0.4258], ["Si", 0.8333, 0.5, 0.4258], ["Si", 0.0, 0.8333, 0.4258], ["Si", 0.0, 0.3333, 0.4258], ["C", 1.0, 0.5, 0.4124], ["C", 0.1667, 0.8333, 0.4124], ["C", 0.0, 0.0, 0.4124], ["C", 0.1667, 0.3333, 0.4124], ["C", 0.3333, 0.6667, 0.4124], ["C", 0.3333, 0.1667, 0.4124], ["C", 0.5, 0.5, 0.4124], ["C", 0.6667, 0.8333, 0.4124], ["C", 0.5, 1.0, 0.4124], ["C", 0.6667, 0.3333, 0.4124], ["C", 0.8333, 0.6667, 0.4124], ["C", 0.8333, 0.1667, 0.4124], ["Si", 1.0, 0.5, 0.3718], ["Si", 0.1667, 0.8333, 0.3718], ["Si", 0.0, 0.0, 0.3718], ["Si", 0.1667, 0.3333, 0.3718], ["Si", 0.3333, 0.6667, 0.3718], ["Si", 0.3333, 0.1667, 0.3718], ["Si", 0.5, 0.5, 0.3718], ["Si", 0.6667, 0.8333, 0.3718], ["Si", 0.5, 1.0, 0.3718], ["Si", 0.6667, 0.3333, 0.3718], ["Si", 0.8333, 0.6667, 0.3718], ["Si", 0.8333, 0.1667, 0.3718], ["C", 0.1667, 0.6667, 0.3583], ["C", 0.3333, 0.0, 0.3583], ["C", 0.1667, 0.1667, 0.3583], ["C", 0.3333, 0.5, 0.3583], ["C", 0.5, 0.8333, 0.3583], ["C", 0.5, 0.3333, 0.3583], ["C", 0.6667, 0.6667, 0.3583], ["C", 0.8333, 0.0, 0.3583], ["C", 0.6667, 0.1667, 0.3583], ["C", 0.8333, 0.5, 0.3583], ["C", 0.0, 0.8333, 0.3583], ["C", 0.0, 0.3333, 0.3583], ["H", 0.1667, 0.6667, 0.3353], ["H", 0.3333, 0.0, 0.3353], ["H", 0.1667, 0.1667, 0.3353], ["H", 0.3333, 0.5, 0.3353], ["H", 0.5, 0.8333, 0.3353], ["H", 0.5, 0.3333, 0.3353], ["H", 0.6667, 0.6667, 0.3353], ["H", 0.8333, 0.0, 0.3353], ["H", 0.6667, 0.1667, 0.3353], ["H", 0.8333, 0.5, 0.3353], ["H", 0.0, 0.8333, 0.3353], ["H", 0.0, 0.3333, 0.3353], ["Si", 0.0006, 0.4993, 0.0006], ["Si", 0.1636, 0.8318, 0.9995], ["Si", 0.0009, 0.0042, 0.9979], ["Si", 0.1681, 0.3349, 0.9993], ["Si", 0.3355, 0.6664, 0.0008], ["Si", 0.3326, 0.1662, 0.9996], ["Si", 0.4988, 0.5004, 0.0011], ["Si", 0.6661, 0.8356, 0.9994], ["Si", 0.5016, 0.0017, 0.9997], ["Si", 0.6666, 0.3367, 0.0008], ["Si", 0.8356, 0.6684, 0.0009], ["Si", 0.8313, 0.1654, 0.9997], ["C", 0.1674, 0.6669, 0.013], ["C", 0.3323, 0.9985, 0.0121], ["C", 0.1679, 0.1677, 0.013], ["C", 0.3338, 0.5002, 0.0141], ["C", 0.5003, 0.8349, 0.0136], ["C", 0.4985, 0.3333, 0.0135], ["C", 0.6676, 0.6684, 0.0129], ["C", 0.8328, 0.0002, 0.013], ["C", 0.6668, 0.1693, 0.0131], ["C", 0.8352, 0.5014, 0.0139], ["C", 0.0004, 0.8362, 0.0128], ["C", 0.9987, 0.3325, 0.0128], ["Si", 0.1668, 0.6667, 0.0539], ["Si", 0.3328, 0.9993, 0.0535], ["Si", 0.1668, 0.1667, 0.0535], ["Si", 0.3333, 0.4995, 0.0542], ["Si", 0.5003, 0.8338, 0.0539], ["Si", 0.499, 0.333, 0.0541], ["Si", 0.667, 0.6675, 0.0539], ["Si", 0.8333, 0.9999, 0.0536], ["Si", 0.6669, 0.1671, 0.0538], ["Si", 0.8338, 0.5001, 0.0542], ["Si", 0.0001, 0.8343, 0.0536], ["Si", 0.9994, 0.3328, 0.0537], ["C", 0.1667, 0.5, 0.0674], ["C", 0.3333, 0.8333, 0.0674], ["C", 0.1667, 1.0, 0.0674], ["C", 0.3333, 0.3333, 0.0674], ["C", 0.5, 0.6667, 0.0674], ["C", 0.5, 0.1667, 0.0674], ["C", 0.6667, 0.5, 0.0674], ["C", 0.8333, 0.8333, 0.0674], ["C", 0.6667, 1.0, 0.0674], ["C", 0.8333, 0.3333, 0.0674], ["C", 0.0, 0.6667, 0.0674], ["C", 0.0, 0.1667, 0.0674], ["Si", 0.1667, 0.5, 0.108], ["Si", 0.3333, 0.8333, 0.108], ["Si", 0.1667, 1.0, 0.108], ["Si", 0.3333, 0.3333, 0.108], ["Si", 0.5, 0.6667, 0.108], ["Si", 0.5, 0.1667, 0.108], ["Si", 0.6667, 0.5, 0.108], ["Si", 0.8333, 0.8333, 0.108], ["Si", 0.6667, 1.0, 0.108], ["Si", 0.8333, 0.3333, 0.108], ["Si", 0.0, 0.6667, 0.108], ["Si", 0.0, 0.1667, 0.108], ["C", 0.1667, 0.6667, 0.1215], ["C", 0.3333, 0.0, 0.1215], ["C", 0.1667, 0.1667, 0.1215], ["C", 0.3333, 0.5, 0.1215], ["C", 0.5, 0.8333, 0.1215], ["C", 0.5, 0.3333, 0.1215], ["C", 0.6667, 0.6667, 0.1215], ["C", 0.8333, 0.0, 0.1215], ["C", 0.6667, 0.1667, 0.1215], ["C", 0.8333, 0.5, 0.1215], ["C", 0.0, 0.8333, 0.1215], ["C", 0.0, 0.3333, 0.1215], ["Si", 0.1667, 0.6667, 0.162], ["Si", 0.3333, 0.0, 0.162], ["Si", 0.1667, 0.1667, 0.162], ["Si", 0.3333, 0.5, 0.162], ["Si", 0.5, 0.8333, 0.162], ["Si", 0.5, 0.3333, 0.162], ["Si", 0.6667, 0.6667, 0.162], ["Si", 0.8333, 0.0, 0.162], ["Si", 0.6667, 0.1667, 0.162], ["Si", 0.8333, 0.5, 0.162], ["Si", 0.0, 0.8333, 0.162], ["Si", 0.0, 0.3333, 0.162], ["C", 1.0, 0.5, 0.1754], ["C", 0.1667, 0.8333, 0.1754], ["C", 0.0, 0.0, 0.1754], ["C", 0.1667, 0.3333, 0.1754], ["C", 0.3333, 0.6667, 0.1754], ["C", 0.3333, 0.1667, 0.1754], ["C", 0.5, 0.5, 0.1754], ["C", 0.6667, 0.8333, 0.1754], ["C", 0.5, 1.0, 0.1754], ["C", 0.6667, 0.3333, 0.1754], ["C", 0.8333, 0.6667, 0.1754], ["C", 0.8333, 0.1667, 0.1754], ["Si", 1.0, 0.5, 0.216], ["Si", 0.1667, 0.8333, 0.216], ["Si", 0.0, 0.0, 0.216], ["Si", 0.1667, 0.3333, 0.216], ["Si", 0.3333, 0.6667, 0.216], ["Si", 0.3333, 0.1667, 0.216], ["Si", 0.5, 0.5, 0.216], ["Si", 0.6667, 0.8333, 0.216], ["Si", 0.5, 1.0, 0.216], ["Si", 0.6667, 0.3333, 0.216], ["Si", 0.8333, 0.6667, 0.216], ["Si", 0.8333, 0.1667, 0.216], ["C", 0.1667, 0.6667, 0.2296], ["C", 0.3333, 0.0, 0.2296], ["C", 0.1667, 0.1667, 0.2296], ["C", 0.3333, 0.5, 0.2296], ["C", 0.5, 0.8333, 0.2296], ["C", 0.5, 0.3333, 0.2296], ["C", 0.6667, 0.6667, 0.2296], ["C", 0.8333, 0.0, 0.2296], ["C", 0.6667, 0.1667, 0.2296], ["C", 0.8333, 0.5, 0.2296], ["C", 0.0, 0.8333, 0.2296], ["C", 0.0, 0.3333, 0.2296], ["H", 0.1667, 0.6667, 0.2525], ["H", 0.3333, 0.0, 0.2525], ["H", 0.1667, 0.1667, 0.2525], ["H", 0.3333, 0.5, 0.2525], ["H", 0.5, 0.8333, 0.2525], ["H", 0.5, 0.3333, 0.2525], ["H", 0.6667, 0.6667, 0.2525], ["H", 0.8333, 0.0, 0.2525], ["H", 0.6667, 0.1667, 0.2525], ["H", 0.8333, 0.5, 0.2525], ["H", 0.0, 0.8333, 0.2525], ["H", 0.0, 0.3333, 0.2525], ["O", 0.6487, 0.0223, 0.6794], ["Ta", 0.6805, 0.4121, 0.75], ["Ta", 0.9979, 0.9487, 0.819], ["O", 0.6663, 0.3593, 0.966], ["O", 0.833, 0.476, 0.7804], ["O", 0.6831, 0.8239, 0.6237], ["O", 0.0714, 0.4979, 0.8261], ["O", 0.9733, 0.3283, 0.9018], ["Ta", 0.7991, 0.1932, 0.8831], ["O", 0.8431, 0.564, 0.9159], ["O", 0.7988, 0.0048, 0.7421], ["O", 0.7738, 0.5224, 0.8298], ["O", 0.4987, 0.521, 0.6221], ["O", 0.6108, 0.0919, 0.9077], ["Ta", 0.2439, 0.6629, 0.8126], ["Ta", 0.0244, 0.6537, 0.9393], ["O", 0.4249, 0.6668, 0.8179], ["Ta", 0.3083, 0.7479, 0.747], ["O", 0.7973, 0.2034, 0.7859], ["O", 0.1866, 0.4931, 0.6721], ["O", 0.8093, 0.1557, 0.6237], ["Ta", 0.2833, 0.2711, 0.841], ["O", 0.8914, 0.8715, 0.782], ["O", 0.3767, 0.9561, 0.7325], ["Ta", 0.8205, 0.6464, 0.7957], ["O", 0.1485, 0.6741, 0.9105], ["O", 0.6535, 0.838, 0.9638], ["O", 0.62, 0.6254, 0.9193], ["O", 0.6624, 0.2449, 0.7336], ["O", 0.0028, 0.5083, 0.9642], ["Er", 0.8405, 0.355, 0.8211], ["O", 0.5772, 0.9043, 0.86], ["Ta", 0.6707, 0.6897, 0.6528], ["O", 0.2057, 0.684, 0.7141], ["O", 0.2679, 0.7269, 0.8526], ["O", 0.3623, 0.1999, 0.7173], ["O", 0.7521, 0.3305, 0.869], ["Er", 0.6594, 0.4807, 0.8699], ["O", 0.1426, 0.0596, 0.6802], ["O", 0.2176, 0.2013, 0.9122], ["O", 0.8208, 0.1515, 0.964], ["O", 0.8194, 0.048, 0.9123], ["Ta", 0.6627, 0.1446, 0.6503], ["Er", 0.6142, 0.0271, 0.7238], ["O", 0.2572, 0.8024, 0.7863], ["Ta", 0.1766, 0.0033, 0.6449], ["O", 0.6589, 0.4969, 0.6642], ["Ta", 0.6618, 0.002, 0.9386], ["Ta", 0.8261, 0.0497, 0.7824], ["O", 0.6662, 0.9149, 0.8017], ["O", 0.1997, 0.3529, 0.862], ["O", 0.5933, 0.6383, 0.861], ["O", 0.5203, 0.1891, 0.6708], ["Ta", 0.3159, 0.4823, 0.6491], ["O", 0.3148, 0.6467, 0.6244], ["Ta", 0.3622, 0.1739, 0.9239], ["Er", 0.0324, 0.1878, 0.9348], ["O", 0.7859, 0.6383, 0.7528], ["Ta", 0.4974, 0.3323, 0.6886], ["O", 0.1758, 0.0634, 0.839], ["Er", 0.1826, 0.6867, 0.6631], ["Er", 0.8541, 0.8345, 0.7288], ["O", 0.4932, 0.6438, 0.6685], ["Ta", 0.4547, 0.6363, 0.9356], ["O", 0.3168, 0.539, 0.9093], ["O", 0.2638, 0.579, 0.773], ["O", 0.0042, 0.7717, 0.814], ["O", 0.5077, 0.8209, 0.9194], ["O", 0.8117, 0.6497, 0.6232], ["O", 0.0202, 0.9904, 0.6232], ["O", 0.3424, 0.163, 0.9642], ["O", 0.6045, 0.4679, 0.7177], ["O", 0.0076, 0.1201, 0.8022], ["O", 0.5455, 0.3457, 0.9147], ["Ta", 0.6205, 0.7869, 0.8375], ["O", 0.1653, 0.8342, 0.6236], ["O", 0.3451, 0.6581, 0.9659], ["O", 0.8541, 0.1772, 0.8474], ["O", 0.5337, 0.3806, 0.7735], ["O", 0.1858, 0.3398, 0.622], ["O", 0.4967, 0.7925, 0.7409], ["O", 0.3137, 0.3576, 0.8062], ["O", 0.003, 0.0169, 0.9637], ["Ta", 0.8351, 0.4955, 0.6497], ["O", 0.787, 0.7912, 0.6832], ["O", 0.8395, 0.8832, 0.8427], ["O", 0.0788, 0.9093, 0.7312], ["O", 0.5092, 0.5105, 0.9651], ["O", 0.3212, 0.1524, 0.6231], ["O", 0.4567, 0.3114, 0.8568], ["O", 0.9689, 0.6375, 0.673], ["O", 0.3194, 0.007, 0.9057], ["O", 0.6504, 0.6547, 0.8035], ["O", 0.5111, 0.0171, 0.6234], ["Er", 0.1478, 0.5058, 0.8771], ["O", 0.3531, 0.3488, 0.6705], ["O", 0.8384, 0.6567, 0.9651], ["Ta", 0.2454, 0.0006, 0.7104], ["Ta", 0.6743, 0.5062, 0.9401], ["O", 0.2603, 0.915, 0.6745], ["O", 0.6816, 0.3285, 0.6219], ["O", 0.8059, 0.3292, 0.6689], ["O", 0.1683, 0.3416, 0.9651], ["Er", 0.4469, 0.5338, 0.7811], ["Er", 0.3989, 0.8778, 0.8866], ["O", 0.9916, 0.5183, 0.6234], ["O", 0.5209, 0.0098, 0.9647], ["O", 0.143, 0.8116, 0.9638]]}, "definitions": "The barrier for holes is the channel's valence edge less the insulator's, and that for electrons is the insulator's conduction edge less the channel's. By our own rule, the glass's valence edge passes over one filled level for every 20 anions, which in oxides usually puts it 0.2 to 0.7 eV under the highest, and with nitrogen can put it further. Its conduction edge passes over up to as many empty levels that are spread over fewer than ten atoms.", "run_times": ["r²SCAN and HSE06 on the channel's crystal in our DFT code (8 atoms): 8 s on 16 vCPUs (Intel Xeon).", "melt, quench and vibrations of the glass with PET-MAD, 6 runs (96 atoms): 1,854 to 4,961 s each on 4 vCPUs (AMD EPYC).", "r²SCAN relaxation of the glass in our DFT code, 6 runs (96 atoms): 198 to 1,386 s each on 16 vCPUs (Intel Xeon).", "levels of the glass in our DFT code, once with HSE06 and twice with dielectric-dependent PBE0, 6 runs (96 atoms): 283 to 347 s each on 16 vCPUs (AMD EPYC, Intel Xeon).", "melt and quench of the insulator on the channel with PET-MAD, 10 runs (276 atoms): 1,160 to 1,744 s each on 16 vCPUs (AMD EPYC, Intel Xeon).", "r²SCAN relaxation of the stack in our DFT code, 10 runs (372 atoms): 290 to 573 s each on 16 vCPUs (Intel Xeon)."]}